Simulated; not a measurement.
{"material": "Tl(0001) on Ta₂O₅(100) (B-type pentoxide structure)", "family": "metal films on oxides and halides", "design": {"metal": "Tl(0001)", "substrate": "Ta2O5(100)"}, "interface": "Tl(0001) on Ta₂O₅(100) (B-type pentoxide structure)", "metal_structure": "hcp", "model": "A clean film on a clean face, at 0 K. It is strained to a common cell with at least six of its atoms to a layer, and never to a smaller one or a multiple of that, even where the two lattices match, so it usually meets the face at many different sites. The work of adhesion is the work to part them, or twice the metal's surface energy if that is less. The contact angle follows from it by the Young–Dupré equation.", "method": "r²SCAN+rVV10 with PAW at 450 eV, in the DFT code. The learned potential PET-MAD searched for the face's reconstruction and the film's placing, and DFT relaxed the lowest that it found, with the ceramic's lower half held and the film's outer layers rigid. There is no dipole correction. Each material's crystal and surface energy, and an insulator's band edges, were calculated once beforehand, and aren't among this design's timed runs.", "check_against_measurements": {"summary": "The work of adhesion was compared with published wetting, mostly read at second hand (Harding 1970, Ogino 1973, Li 1992, Gladkikh 2015, and others). Nearly all is of liquid drops, whose works were divided by 0.78, the median ratio of the liquids' measured tensions to the calculated surface energies. On 46 pairs, changes were 0.73 J/m² off, against 0.84 for predicting none, but changes of substrate alone were no better than predicting none, and Fe, Co and Ni on silica came out about 1 J/m² too low. So the least change is supported only for a change of metal. A single contact angle, fitted to all pairs, does better, at 0.60. Pairs that reacted in the laboratory were left out, though some are allowed here, such as Ti on MgO. The angle was not scored, and the height and the barrier are unchecked. Three pairs that were found later, on Y₂O₃ and BaTiO₃, were missed by 0.4 to 0.6 J/m², and leave those figures nearly as they are. Only 16 of the listed crystals were compared, so the rest are unchecked, as are films of Sb, Bi and compounds.", "properties": {"work of adhesion": {"bar": "missed, with an error in a change of 0.73 J/m² where at most 0.45 was allowed, and 73% of signs right where 80% were needed", "least_change_taken_as_resolved": "0.8 J/m²"}}, "failed": {"a work of adhesion's change between two substrates": "an error in a change of 0.68 J/m², against a bar of 0.45 and 0.60 for predicting no change"}}, "warnings": ["A barrier below about 1 eV may be no barrier at all, since r²SCAN's Fermi level stops near its own conduction edge, which lies up to 0.8 eV below HSE06's.", "There is no Hubbard U, and no spin unless the metal is a magnet, so electrons that pass to the oxide's cations are poorly described."], "work_of_adhesion_J_per_m2": 0.47, "work_to_part_J_per_m2": 0.47, "work_to_part_before_sides_relax_J_per_m2": 0.51, "work_to_part_by_PET_MAD_J_per_m2": 0.37, "given_back_as_sides_relax_J_per_m2": {"film": 0.01, "ceramic": 0.03}, "contact_angle_degrees": 89, "metal_surface_energy_J_per_m2": 0.47, "ceramic_surface_energy_mean_of_both_faces_J_per_m2": 1.26, "first_layer_above_highest_ceramic_atom_angstrom": 2.6, "first_layer_to_nearest_ceramic_atom": {"Tl–O": {"least_angstrom": 2.73, "mean_angstrom": 3.06, "film_atoms": 10, "film_atoms_near_the_least": 6, "near_means_within_angstrom": 0.35}, "Tl–Ta": {"least_angstrom": 3.59, "mean_angstrom": 3.75, "film_atoms": 10, "film_atoms_near_the_least": 10, "near_means_within_angstrom": 0.35}}, "in_the_top_angstrom_of_a_cell_of_the_bare_face": "4 O and 2 Ta", "area_angstrom2": 106.8, "film_principal_strains": [0.0518, -0.0364], "angle_as_laid_between_film_shortest_in_plane_bond_and_face_shortest_repeat_degrees": 9.2, "k_mesh": [4, 2, 1], "electron_barrier_with_HSE06_edges_eV": 0.4, "ceramic_HSE06_gap_on_its_mesh_eV": 4.79, "barrier_range_over_the_middle_atoms_eV": 0.12, "barrier_definition": "The bulk's HSE06 conduction edge, lined up on the electrostatic potential at the slab's middle atoms, less the slab's r²SCAN+rVV10 Fermi level. The range is the span of those atoms' line-ups. That span is between single sites of a thin, relaxed slab, and isn't the mean's error. In 173 test designs the innermost atoms alone moved the mean by at most about 0.25 eV.", "bulk_HSE06_and_r2SCAN_edges_seconds_on_16_CPUs": 100, "crystals": ["Ta₂O₅ is indexed in C2/c, with a = 12.782 Å, b = 4.846 Å, c = 5.512 Å, β = 104.2°, as DFT relaxed it. It started from the Crystallography Open Database's entry 1528678, of Nb2O5, which PET-MAD relaxed first."], "structure_relaxed_by_PET_MAD": {"cell_angstrom": [[4.846, 5.512, 0.0], [-9.691, 11.024, 0.0], [0.0, 0.0, 33.61]], "elements": ["O", "O", "O", "O", "O", "O", "O", "O", "Ta", "Ta", "Ta", "Ta", "Ta", "Ta", "Ta", "Ta", "O", "O", "O", "O", "O", "O", "O", "O", "O", "O", "O", "O", "O", "O", "O", "O", "O", "O", "O", "O", "O", "O", "O", "O", "Ta", "Ta", "Ta", "Ta", "Ta", "Ta", "Ta", "Ta", "O", "O", "O", "O", "O", "O", "O", "O", "O", "O", "O", "O", "O", "O", "O", "O", "Ta", "Ta", "Ta", "Ta", "Ta", "Ta", "Ta", "Ta", "O", "O", "O", "O", "O", "O", "O", "O", "O", "O", "O", "O", "O", "O", "O", "O", "O", "O", "O", "O", "O", "O", "O", "O", "Ta", "Ta", "Ta", "Ta", "Ta", "Ta", "Ta", "Ta", "O", "O", "O", "O", "O", "O", "O", "O", "Tl", "Tl", "Tl", "Tl", "Tl", "Tl", "Tl", "Tl", "Tl", "Tl", "Tl", "Tl", "Tl", "Tl", "Tl", "Tl", "Tl", "Tl", "Tl", "Tl", "Tl", "Tl", "Tl", "Tl", "Tl", "Tl", "Tl", "Tl", "Tl", "Tl", "Tl", "Tl", "Tl", "Tl", "Tl", "Tl", "Tl", "Tl", "Tl", "Tl"], "positions_angstrom": [[-4.699, 5.942, 5.5], [-4.699, 11.454, 5.5], [0.146, 0.429, 5.5], [0.146, 5.942, 5.5], [-0.143, 8.697, 5.5], [-4.989, 8.697, 5.5], [-4.989, 14.21, 5.5], [-0.143, 3.185, 5.5], [-3.766, 9.945, 6.303], [-8.612, 9.945, 6.303], [1.08, 4.433, 6.303], [-3.766, 4.433, 6.303], [-1.078, 7.189, 6.302], [-5.924, 7.189, 6.302], [-5.924, 12.701, 6.302], [-1.078, 1.677, 6.302], [-2.555, 8.439, 6.341], [-7.401, 8.439, 6.341], [2.29, 2.927, 6.341], [-2.555, 2.927, 6.341], [-2.287, 11.194, 6.339], [-7.133, 11.194, 6.339], [2.558, 5.682, 6.339], [-2.287, 5.682, 6.339], [-4.359, 10.042, 8.094], [-4.359, 15.554, 8.094], [0.487, 4.53, 8.094], [0.487, 10.042, 8.094], [-0.487, 7.285, 8.094], [-5.333, 7.285, 8.094], [-5.333, 12.797, 8.094], [-0.487, 1.773, 8.094], [-2.145, 9.157, 9.439], [-6.991, 9.157, 9.439], [2.701, 3.645, 9.439], [-2.145, 3.645, 9.439], [-2.701, 6.401, 9.439], [-2.701, 11.913, 9.439], [-7.547, 11.913, 9.439], [2.145, 6.401, 9.439], [-1.196, 7.629, 9.828], [-6.042, 7.629, 9.828], [-6.042, 13.141, 9.828], [-1.196, 2.117, 9.828], [-3.649, 10.385, 9.827], [-8.495, 10.385, 9.827], [1.196, 4.873, 9.827], [-3.649, 4.873, 9.827], [-0.35, 5.832, 10.637], [-0.35, 11.344, 10.637], [-5.196, 11.344, 10.637], [4.496, 5.832, 10.637], [-4.496, 8.588, 10.637], [-4.496, 14.1, 10.637], [0.35, 3.076, 10.637], [0.35, 8.588, 10.637], [-2.078, 7.51, 11.774], [-2.076, 13.024, 11.777], [-6.923, 13.023, 11.774], [2.769, 7.512, 11.777], [-2.769, 10.269, 11.774], [-7.614, 10.27, 11.776], [2.076, 4.757, 11.773], [-2.769, 4.755, 11.776], [-1.212, 5.699, 12.532], [-1.214, 11.212, 12.531], [-6.057, 11.213, 12.534], [3.631, 5.699, 12.531], [-3.635, 8.455, 12.528], [-3.632, 13.971, 12.535], [1.211, 2.942, 12.526], [1.212, 8.458, 12.536], [-0.279, 9.695, 12.97], [-5.124, 9.694, 12.971], [-5.125, 15.207, 12.97], [-0.28, 4.18, 12.972], [-4.569, 6.94, 12.971], [-4.566, 12.452, 12.969], [0.277, 1.426, 12.97], [0.277, 6.94, 12.969], [-2.91, 8.824, 14.298], [-7.768, 8.822, 14.312], [1.934, 3.313, 14.295], [-2.93, 3.302, 14.317], [-1.933, 6.063, 14.302], [-1.932, 11.57, 14.306], [-6.771, 11.584, 14.305], [2.915, 6.057, 14.306], [-4.708, 10.432, 16.064], [-4.71, 15.94, 16.09], [0.133, 4.918, 16.073], [0.135, 10.423, 16.087], [-0.13, 7.66, 16.101], [-4.981, 7.673, 16.051], [-4.973, 13.189, 16.102], [-0.141, 2.162, 16.049], [-3.509, 8.914, 16.057], [-3.493, 14.427, 16.083], [1.331, 3.404, 16.053], [1.337, 8.908, 16.085], [-1.349, 6.155, 16.069], [-1.337, 11.67, 16.067], [-6.18, 11.678, 16.07], [3.514, 6.149, 16.067], [-2.573, 7.409, 16.916], [-2.548, 12.922, 16.93], [-7.414, 12.936, 16.924], [2.292, 7.398, 16.95], [-2.287, 10.165, 16.936], [-7.121, 10.178, 16.927], [2.555, 4.651, 16.933], [-2.273, 4.646, 16.931], [0.754, 9.836, 19.826], [-1.686, 7.076, 19.774], [-5.068, 7.522, 19.795], [-2.643, 10.314, 19.619], [-6.1, 10.687, 19.776], [-9.399, 11.452, 19.796], [-3.648, 13.511, 19.834], [-6.936, 14.149, 19.507], [-0.77, 3.7, 19.598], [1.667, 6.455, 19.46], [2.632, 8.062, 22.537], [0.202, 5.31, 22.576], [-3.172, 5.892, 22.642], [-0.738, 8.639, 22.644], [-4.151, 9.191, 22.622], [-7.596, 9.755, 22.646], [-1.742, 11.946, 22.62], [-5.167, 12.477, 22.645], [-8.521, 13.082, 22.585], [-6.126, 15.795, 22.585], [0.985, 9.536, 25.352], [-1.438, 6.78, 25.352], [-4.83, 7.332, 25.352], [-2.407, 10.088, 25.352], [-5.799, 10.639, 25.352], [-9.191, 11.19, 25.352], [-3.376, 13.395, 25.352], [-6.768, 13.946, 25.352], [-0.469, 3.473, 25.352], [1.954, 6.229, 25.352], [2.438, 8.25, 28.11], [0.016, 5.494, 28.11], [-3.376, 6.045, 28.11], [-0.954, 8.801, 28.11], [-4.346, 9.353, 28.11], [-7.738, 9.904, 28.11], [-1.923, 12.109, 28.11], [-5.315, 12.66, 28.11], [-8.707, 13.211, 28.11], [-6.284, 15.967, 28.11]]}, "structure_relaxed_by_DFT": {"cell_angstrom": [[4.846, 5.512, 0.0], [-9.691, 11.024, 0.0], [0.0, 0.0, 33.61]], "elements": ["O", "O", "O", "O", "O", "O", "O", "O", "Ta", "Ta", "Ta", "Ta", "Ta", "Ta", "Ta", "Ta", "O", "O", "O", "O", "O", "O", "O", "O", "O", "O", "O", "O", "O", "O", "O", "O", "O", "O", "O", "O", "O", "O", "O", "O", "Ta", "Ta", "Ta", "Ta", "Ta", "Ta", "Ta", "Ta", "O", "O", "O", "O", "O", "O", "O", "O", "O", "O", "O", "O", "O", "O", "O", "O", "Ta", "Ta", "Ta", "Ta", "Ta", "Ta", "Ta", "Ta", "O", "O", "O", "O", "O", "O", "O", "O", "O", "O", "O", "O", "O", "O", "O", "O", "O", "O", "O", "O", "O", "O", "O", "O", "Ta", "Ta", "Ta", "Ta", "Ta", "Ta", "Ta", "Ta", "O", "O", "O", "O", "O", "O", "O", "O", "Tl", "Tl", "Tl", "Tl", "Tl", "Tl", "Tl", "Tl", "Tl", "Tl", "Tl", "Tl", "Tl", "Tl", "Tl", "Tl", "Tl", "Tl", "Tl", "Tl", "Tl", "Tl", "Tl", "Tl", "Tl", "Tl", "Tl", "Tl", "Tl", "Tl", "Tl", "Tl", "Tl", "Tl", "Tl", "Tl", "Tl", "Tl", "Tl", "Tl"], "positions_angstrom": [[-4.699, 5.942, 5.5], [-4.699, 11.454, 5.5], [0.146, 0.429, 5.5], [0.146, 5.942, 5.5], [-0.143, 8.697, 5.5], [-4.989, 8.697, 5.5], [-4.989, 14.21, 5.5], [-0.143, 3.185, 5.5], [-3.766, 9.945, 6.303], [-8.612, 9.945, 6.303], [1.08, 4.433, 6.303], [-3.766, 4.433, 6.303], [-1.078, 7.189, 6.302], [-5.924, 7.189, 6.302], [-5.924, 12.701, 6.302], [-1.078, 1.677, 6.302], [-2.555, 8.439, 6.341], [-7.401, 8.439, 6.341], [2.29, 2.927, 6.341], [-2.555, 2.927, 6.341], [-2.287, 11.194, 6.339], [-7.133, 11.194, 6.339], [2.558, 5.682, 6.339], [-2.287, 5.682, 6.339], [-4.359, 10.042, 8.094], [-4.359, 15.554, 8.094], [0.487, 4.53, 8.094], [0.487, 10.042, 8.094], [-0.487, 7.285, 8.094], [-5.333, 7.285, 8.094], [-5.333, 12.797, 8.094], [-0.487, 1.773, 8.094], [-2.145, 9.157, 9.439], [-6.991, 9.157, 9.439], [2.701, 3.645, 9.439], [-2.145, 3.645, 9.439], [-2.701, 6.401, 9.439], [-2.701, 11.913, 9.439], [-7.547, 11.913, 9.439], [2.145, 6.401, 9.439], [-1.196, 7.629, 9.828], [-6.042, 7.629, 9.828], [-6.042, 13.141, 9.828], [-1.196, 2.117, 9.828], [-3.649, 10.385, 9.827], [-8.495, 10.385, 9.827], [1.196, 4.873, 9.827], [-3.649, 4.873, 9.827], [-0.35, 5.832, 10.637], [-0.35, 11.344, 10.637], [-5.196, 11.344, 10.637], [4.496, 5.832, 10.637], [-4.496, 8.588, 10.637], [-4.496, 14.1, 10.637], [0.35, 3.076, 10.637], [0.35, 8.588, 10.637], [-2.076, 7.529, 11.748], [-2.074, 13.043, 11.748], [-6.92, 13.042, 11.748], [2.772, 7.532, 11.751], [-2.772, 10.286, 11.745], [-7.616, 10.287, 11.75], [2.075, 4.774, 11.748], [-2.77, 4.774, 11.752], [-1.22, 5.736, 12.55], [-1.222, 11.244, 12.542], [-6.067, 11.247, 12.549], [3.624, 5.734, 12.546], [-3.627, 8.487, 12.539], [-3.624, 14.003, 12.547], [1.221, 2.977, 12.546], [1.225, 8.493, 12.556], [-0.273, 9.719, 12.953], [-5.119, 9.719, 12.954], [-5.118, 15.232, 12.953], [-0.274, 4.206, 12.955], [-4.573, 6.962, 12.954], [-4.571, 12.475, 12.953], [0.274, 1.45, 12.955], [0.274, 6.964, 12.954], [-2.899, 8.83, 14.286], [-7.752, 8.818, 14.301], [1.946, 3.314, 14.295], [-2.922, 3.3, 14.319], [-1.932, 6.068, 14.306], [-1.943, 11.572, 14.294], [-6.776, 11.583, 14.306], [2.904, 6.064, 14.297], [-4.697, 10.455, 16.053], [-4.69, 15.959, 16.023], [0.155, 4.945, 16.028], [0.17, 10.459, 16.04], [-0.148, 7.691, 16.092], [-5.005, 7.704, 15.99], [-4.997, 13.21, 16.067], [-0.149, 2.185, 16.008], [-3.515, 8.926, 16.048], [-3.503, 14.432, 16.074], [1.332, 3.421, 16.061], [1.335, 8.92, 16.099], [-1.342, 6.168, 16.083], [-1.324, 11.679, 16.057], [-6.182, 11.687, 16.08], [3.524, 6.165, 16.063], [-2.611, 7.403, 16.876], [-2.572, 12.906, 16.885], [-7.441, 12.919, 16.9], [2.286, 7.399, 16.914], [-2.251, 10.15, 16.875], [-7.114, 10.161, 16.896], [2.586, 4.649, 16.896], [-2.242, 4.64, 16.909], [0.817, 9.626, 19.579], [-1.586, 6.87, 19.624], [-4.96, 7.347, 19.486], [-2.538, 10.119, 19.592], [-5.934, 10.558, 19.557], [-9.276, 11.188, 19.431], [-3.535, 13.332, 19.574], [-6.866, 13.934, 19.496], [-0.682, 3.489, 19.339], [1.768, 6.235, 19.434], [2.514, 8.19, 22.218], [0.067, 5.392, 22.264], [-3.346, 5.991, 22.268], [-0.867, 8.737, 22.312], [-4.32, 9.267, 22.29], [-7.724, 9.874, 22.264], [-1.856, 12.078, 22.284], [-5.279, 12.59, 22.31], [-8.693, 13.16, 22.228], [-6.223, 15.924, 22.25], [0.98, 9.58, 24.874], [-1.442, 6.824, 24.874], [-4.834, 7.375, 24.874], [-2.412, 10.132, 24.874], [-5.804, 10.683, 24.874], [-9.196, 11.234, 24.874], [-3.381, 13.439, 24.874], [-6.773, 13.99, 24.874], [-0.473, 3.517, 24.874], [1.95, 6.273, 24.874], [2.434, 8.294, 27.633], [0.011, 5.538, 27.633], [-3.381, 6.089, 27.633], [-0.958, 8.845, 27.633], [-4.35, 9.396, 27.633], [-7.742, 9.948, 27.633], [-1.927, 12.153, 27.633], [-5.319, 12.704, 27.633], [-8.711, 13.255, 27.633], [-6.288, 16.011, 27.633]]}, "run_times": ["search of a film's placings with PET-MAD (152 atoms): 98 s on 16 vCPUs (AMD EPYC).", "r²SCAN+rVV10 relaxation of a slab, 5 runs (40 to 152 atoms): 61 to 717 s each on 16 vCPUs (AMD EPYC).", "r²SCAN+rVV10 levels of a slab (152 atoms): 110 s on 16 vCPUs (AMD EPYC)."]}